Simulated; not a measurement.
{"formula": "Sr2PdSi", "space_group": "Amm2", "property": "Bader charges", "method": {"name": "r²SCAN, with Bader's analysis of the density", "program": "our DFT code", "known_error": "In our tests on over 100 crystals, our DFT code's and VASP's mean charges of an element differed by 0.01 e in the median, and by about 0.3 e at most, in perchlorates, where our DFT code's match a calculation with all the electrons."}, "notes": ["A Bader charge is not an oxidation state: in a salt it's usually smaller, and in an alloy it also counts how the atoms share the space.", "Our own script averages the atoms' charges, and gives any maximum of the density on a bond between two like atoms of a non-metal or metalloid to those atoms.", "Electrons between the atoms, as in an electride, count as an atom's unless the density has a maximum there."], "caution": "The crystal's structure or ground state is in some doubt; see the notes after the results.", "values": {"mean_charges_e": {"Sr": 1.31, "Pd": -1.53, "Si": -1.09}, "mean_basin_volumes_Å3": {"Sr": 22.4, "Pd": 35.4, "Si": 34.1}}, "structure": {"cell": {"a": 4.492, "b": 4.85, "c": 10.496}, "sites": [["Sr", "2a", 0, 0, 0], ["Sr", "2b", 0.5, 0, 0.292], ["Pd", "2a", 0, 0, 0.6899], ["Si", "2b", 0.5, 0, 0.6033]], "relaxed_in": "r²SCAN", "starting_structure": "a calculated one from the Alexandria database"}, "ground_state": {"method": "r²SCAN", "program": "our DFT code", "energy_above_hull_meV_per_atom": 37, "magnetic_order": "none"}, "notes_on_the_results": {"notes": ["The remaining notes are on the crystal's structure and ground state.", "Another structure of this formula, one from Alexandria in space group R3m, lies 8 meV per atom below the crystal."]}, "run_times": {"this_property": ["Our DFT code, r²SCAN single point with Bader charges (4 atoms, 2,000 k-points): 65 s on 4 vCPUs (Intel Xeon)."]}}